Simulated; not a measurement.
{"formula": "Nb3SeI6Br", "space_group": "P3m1", "property": "band gap", "method": {"name": "HSE06, without phonons or spin–orbit coupling, but for the values that name the coupling", "program": "dft", "known_error": "We have no test on such crystals, and in our tests on other compounds of early transition metals HSE06 was usually wider than the measured gap, mostly an edge of absorption, by 0.4 to 1.0 eV."}, "notes": ["The change that spin–orbit coupling makes to the gap is from HSE06 made self-consistent with it."], "values": {"band_gap_eV": 1.19, "gap_type": "direct", "valence_top_at": "Γ", "conduction_bottom_at": "Γ", "least_direct_gap_eV": 1.19, "band_gap_with_spin_orbit_eV": 1.11, "least_direct_gap_with_spin_orbit_eV": 1.11}, "structure": {"cell": {"a": 7.543, "c": 6.834}, "sites": [["Nb", "3d", 0.1321, 0.8679, 0], ["Se", "1a", 0, 0, 0.2701], ["I", "3d", 0.502, 0.498, 0.2308], ["I", "3d", 0.8304, 0.1696, 0.7284], ["Br", "1b", "1/3", "2/3", 0.811]], "relaxed_in": "r²SCAN+rVV10", "starting_structure": "a calculated one, made by putting other elements into a structure from the Materials Project or the Crystallography Open Database and relaxing it with the learned potential PET-OMat"}, "ground_state": {"method": "r²SCAN+rVV10", "program": "dft", "energy_above_hull_meV_per_atom": 18, "band_gap_eV": 0.63, "band_gap_with_spin_orbit_eV": 0.57, "magnetic_order": "none"}, "run_times": {"this_property": ["HSE06 single point, 2 runs (11 atoms): 16 s (18 k-points) and 38 s (48 k-points) on 16 vCPUs (Intel Xeon).", "HSE06+SOC single point (11 atoms, 18 k-points): 4.7 min on 16 vCPUs (Intel Xeon).", "Together these used 90 vCPU-minutes."]}}